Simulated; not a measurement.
{"material": "amorphous Hf₀.₉La₀.₁O₁.₉₅ on Si", "family": "amorphous insulators on silicon, germanium and other cubic channels", "design": {"channel": "Si", "host": "Hf", "guest": "La", "share": 0.1, "nitrogen": 0}, "what": "one periodic stack of amorphous Hf₀.₉La₀.₁O₁.₉₅ and Si(001), with two interfaces", "formula": "Hf33La4O88Si88", "method": "A stack is periodic, with two abrupt interfaces on Si(001), and has no native oxide, interlayer, hydrogen or fixed charge. The insulator has just enough extra anions to take the electrons of the faces' cut bonds. The insulator was melted and quenched between the faces by the learned potential PET-MAD, with every mass set to 25 u, under restraints that keep the channel whole, its back bonds free of anions, the anions apart and the film unpolarised. Then r²SCAN relaxed it for up to about eight steps at one k-point, with the channel's inner planes held, and lined up the two sides by the potentials at their atoms. The insulator's edges are medians over 6 cells of the glass alone, which PET-MAD quenched and r²SCAN relaxed. They are from PBE0 with 1/ε∞ of exact exchange, in one snapshot of PET-MAD's zero-point and 300 K vibrations. The channel's edges are HSE06's at r²SCAN's lattice, with the valence edge raised as spin–orbit coupling raises r²SCAN's. The code is our DFT code, but for the channel's lattice and spin–orbit shift and the glass's ε∞, which are VASP's.", "check_against_measurements": {"summary": "This method failed its check, against internal photoemission from one group on 12 channels and photoemission from seven groups on silicon. Between channels, a change in the insulator's conduction edge over the channel's valence edge was 0.68 eV off (root mean square), where 0.5 was allowed and predicting no change gives 0.70. A change of insulator was 0.69 eV off for electrons, against 0.64, and 0.87 for holes, against 0.92. Without silica, both were about twice as far off as predicting no change. Against internal photoemission, the conduction edges of insulators other than silica lay 0.5 eV too low on silicon, on average, and 0.5 eV too high on germanium. Barriers for holes were 0.7 eV too high on average, and Al₂O₃'s and HfO₂'s on silicon 0.9 to 2.3 eV too high. Nine of the alloy channels weren't compared, SiGe among them. The channel's gap, which the barrier for electrons subtracts, is unchecked, as are the density, the permittivity and the bonds.", "properties": {}}, "caveats": ["The potential feels no long-range field, and it sets where the ions near the interface end up, and so the interface's dipole. Melting eight pairs again in r²SCAN moved their mean barriers by up to 0.7 eV, and the standard errors leave that out.", "A stack has a gap if r²SCAN gives it over 0.3 eV at its one k-point. The others are averaged in, and the mean is unsound if they are the majority.", "By our own rule, a cell is partly crystallised if its cations' strongest Bragg peak is over half a perfect crystal's. Glassy ones have 0.15 to 0.4 of it, and some lie between.", "The hybrid's gaps of these glasses can miss those of real films by about 2 eV either way. Silica's is 9.9 eV against a measured 8.9 (Afanas'ev and Stesmans, 2000)."], "against_photoemission": "This very pair wasn't compared. In the check's HfO₂ on Si, the insulator's conduction edge over the channel's valence edge is 0.65 eV below the median of 3 series of measurements (whose values span 0.1 eV), and the barrier for holes is 1.12 eV above the median of 6 series of measurements (whose values span 0.6 eV). In the check's Hf₀.₉Si₀.₁O₂ on Si, the insulator's conduction edge over the channel's valence edge is 0.25 eV below one group's measured value, and the barrier for holes is 0.63 eV above one group's measured value. This design may miss by another amount.", "this_stack": {"electron_barrier_ev": 1.838, "hole_barrier_ev": 3.121, "r2scan_gap_at_one_k_point_ev": 1.158}, "mean_of_all_stacks": {"electron_barrier_ev": 1.667, "hole_barrier_ev": 3.292, "percent_with_a_gap": 100.0}, "partly_crystallised": false, "strongest_bragg_peak_of_the_cations": 0.341, "mean_atom_of_the_channel_faces": {"bonds_to_insulator_anions": 2.062, "bonds_to_insulator_cations": 0.0, "bonds_along_the_face": 0.0, "share_with_under_four_bonds": 0.0}, "largest_force_left_ev_angstrom": 0.179, "quench_ps": 13.8, "structure_from_learned_potential": {"lattice_angstrom": [[10.88, 0.0, 0.0], [0.0, 10.88, 0.0], [0.0, 0.0, 30.11]], "sites_fractional": [["Si", 0.0273, 0.0072, 0.4589], ["Si", 0.2185, 0.2314, 0.4569], ["Si", 0.0182, 0.5299, 0.4558], ["Si", 0.2411, 0.7241, 0.4556], ["Si", 0.5074, 0.0229, 0.4519], ["Si", 0.7225, 0.2174, 0.4486], ["Si", 0.5194, 0.5119, 0.4447], ["Si", 0.7055, 0.7329, 0.4562], ["Si", 0.1154, 0.3757, 0.4109], ["Si", 0.3676, 0.1336, 0.4088], ["Si", 0.1328, 0.8717, 0.4107], ["Si", 0.3736, 0.6232, 0.4052], ["Si", 0.63, 0.3693, 0.4033], ["Si", 0.8767, 0.1096, 0.4106], ["Si", 0.6113, 0.8737, 0.4073], ["Si", 0.869, 0.6345, 0.4123], ["Si", 0.9949, 0.2465, 0.3641], ["Si", 0.2506, 0.0, 0.3631], ["Si", 0.9989, 0.7529, 0.3643], ["Si", 0.2455, 0.4941, 0.3627], ["Si", 0.4956, 0.2499, 0.361], ["Si", 0.7484, 0.9935, 0.3629], ["Si", 0.4953, 0.7494, 0.3603], ["Si", 0.7559, 0.5035, 0.3625], ["Si", 0.125, 0.125, 0.3162], ["Si", 0.375, 0.375, 0.3162], ["Si", 0.125, 0.625, 0.3162], ["Si", 0.375, 0.875, 0.3162], ["Si", 0.625, 0.125, 0.3162], ["Si", 0.875, 0.375, 0.3162], ["Si", 0.625, 0.625, 0.3162], ["Si", 0.875, 0.875, 0.3162], ["Si", 0.0, 0.0, 0.271], ["Si", 0.25, 0.25, 0.271], ["Si", 0.0, 0.5, 0.271], ["Si", 0.25, 0.75, 0.271], ["Si", 0.5, 0.0, 0.271], ["Si", 0.75, 0.25, 0.271], ["Si", 0.5, 0.5, 0.271], ["Si", 0.75, 0.75, 0.271], ["Si", 0.125, 0.375, 0.2258], ["Si", 0.375, 0.125, 0.2258], ["Si", 0.125, 0.875, 0.2258], ["Si", 0.375, 0.625, 0.2258], ["Si", 0.625, 0.375, 0.2258], ["Si", 0.875, 0.125, 0.2258], ["Si", 0.625, 0.875, 0.2258], ["Si", 0.875, 0.625, 0.2258], ["Si", 0.0, 0.25, 0.1807], ["Si", 0.25, 0.0, 0.1807], ["Si", 0.0, 0.75, 0.1807], ["Si", 0.25, 0.5, 0.1807], ["Si", 0.5, 0.25, 0.1807], ["Si", 0.75, 0.0, 0.1807], ["Si", 0.5, 0.75, 0.1807], ["Si", 0.75, 0.5, 0.1807], ["Si", 0.125, 0.125, 0.1355], ["Si", 0.375, 0.375, 0.1355], ["Si", 0.125, 0.625, 0.1355], ["Si", 0.375, 0.875, 0.1355], ["Si", 0.625, 0.125, 0.1355], ["Si", 0.875, 0.375, 0.1355], ["Si", 0.625, 0.625, 0.1355], ["Si", 0.875, 0.875, 0.1355], ["Si", 0.0026, 0.0037, 0.0869], ["Si", 0.2401, 0.2578, 0.0895], ["Si", 0.9979, 0.5045, 0.0883], ["Si", 0.2494, 0.7518, 0.0885], ["Si", 0.5025, 0.0009, 0.0927], ["Si", 0.7515, 0.2449, 0.0911], ["Si", 0.5035, 0.504, 0.0912], ["Si", 0.7485, 0.7489, 0.0907], ["Si", 0.127, 0.3935, 0.0392], ["Si", 0.3737, 0.1261, 0.0518], ["Si", 0.1293, 0.8773, 0.0399], ["Si", 0.3914, 0.6393, 0.045], ["Si", 0.629, 0.3739, 0.0489], ["Si", 0.8746, 0.1341, 0.0409], ["Si", 0.6343, 0.8854, 0.0476], ["Si", 0.8669, 0.6266, 0.0429], ["Si", 0.9662, 0.2937, 0.997], ["Si", 0.2788, 0.9996, 0.9996], ["Si", 0.9904, 0.7551, 0.9978], ["Si", 0.3065, 0.4892, 0.9992], ["Si", 0.4868, 0.2615, 0.0087], ["Si", 0.7831, 0.9714, 0.9989], ["Si", 0.4927, 0.7946, 0.9998], ["Si", 0.7465, 0.4849, 0.9981], ["O", 0.1268, 0.2315, 0.8669], ["Hf", 0.4721, 0.8099, 0.8356], ["O", 0.3207, 0.9463, 0.6635], ["O", 0.8315, 0.9545, 0.5839], ["Hf", 0.7745, 0.769, 0.8077], ["O", 0.0874, 0.9551, 0.7742], ["O", 0.1573, 0.2395, 0.6069], ["O", 0.7474, 0.1051, 0.7714], ["O", 0.4384, 0.6813, 0.6823], ["O", 0.7639, 0.4865, 0.5606], ["O", 0.9855, 0.222, 0.7582], ["O", 0.8316, 0.1672, 0.8538], ["O", 0.5961, 0.8697, 0.7085], ["Hf", 0.4715, 0.3161, 0.7293], ["Hf", 0.0201, 0.3423, 0.6303], ["O", 0.2308, 0.7779, 0.7402], ["Hf", 0.7598, 0.3042, 0.5569], ["O", 0.3045, 0.4185, 0.7275], ["Hf", 0.6939, 0.0426, 0.8351], ["La", 0.2962, 0.9935, 0.7501], ["O", 0.3449, 0.2582, 0.8916], ["Hf", 0.1802, 0.2584, 0.9266], ["O", 0.6182, 0.6093, 0.4711], ["O", 0.3718, 0.3535, 0.9931], ["O", 0.3687, 0.1769, 0.5955], ["O", 0.5854, 0.6651, 0.5684], ["O", 0.0692, 0.6003, 0.8676], ["Hf", 0.9545, 0.5461, 0.9156], ["O", 0.1216, 0.1212, 0.4695], ["O", 0.918, 0.2517, 0.5836], ["Hf", 0.1517, 0.295, 0.7352], ["Hf", 0.7197, 0.8269, 0.9133], ["Hf", 0.4833, 0.8619, 0.6488], ["O", 0.6499, 0.5156, 0.9585], ["O", 0.7188, 0.8087, 0.502], ["O", 0.9987, 0.9422, 0.507], ["O", 0.1359, 0.4416, 0.9294], ["O", 0.1309, 0.4041, 0.7994], ["O", 0.7754, 0.6195, 0.6938], ["Hf", 0.5315, 0.2083, 0.6242], ["Hf", 0.8155, 0.2772, 0.7402], ["Hf", 0.0076, 0.8856, 0.5689], ["O", 0.4746, 0.1295, 0.7445], ["O", 0.97, 0.755, 0.6894], ["O", 0.7125, 0.9834, 0.9518], ["Hf", 0.6931, 0.8196, 0.5678], ["O", 0.723, 0.6029, 0.7966], ["Hf", 0.9454, 0.5724, 0.5647], ["O", 0.2366, 0.191, 0.784], ["O", 0.8977, 0.2449, 0.6714], ["O", 0.055, 0.6712, 0.9589], ["O", 0.8841, 0.4431, 0.8627], ["O", 0.3844, 0.709, 0.8875], ["O", 0.9568, 0.7083, 0.8054], ["O", 0.4491, 0.3551, 0.7968], ["O", 0.131, 0.4604, 0.582], ["La", 0.4624, 0.0887, 0.9131], ["O", 0.6673, 0.7778, 0.6361], ["O", 0.6245, 0.7085, 0.8708], ["O", 0.3592, 0.7618, 0.6002], ["Hf", 0.3637, 0.884, 0.5466], ["O", 0.1321, 0.6249, 0.4665], ["O", 0.034, 0.0117, 0.6232], ["O", 0.8114, 0.8995, 0.8591], ["O", 0.2514, 0.0897, 0.9568], ["La", 0.5986, 0.5535, 0.66], ["O", 0.4778, 0.348, 0.6612], ["Hf", 0.2754, 0.3311, 0.567], ["La", 0.0182, 0.1065, 0.8206], ["Hf", 0.2887, 0.321, 0.8309], ["Hf", 0.9571, 0.5624, 0.6957], ["O", 0.2572, 0.2855, 0.5057], ["O", 0.7037, 0.1699, 0.6018], ["O", 0.8727, 0.4108, 0.9745], ["O", 0.0732, 0.4078, 0.6889], ["O", 0.3586, 0.9391, 0.8221], ["O", 0.8861, 0.8632, 0.9833], ["Hf", 0.9907, 0.5193, 0.8048], ["Hf", 0.859, 0.0957, 0.6294], ["O", 0.7736, 0.2776, 0.4941], ["O", 0.6585, 0.2411, 0.7047], ["O", 0.8388, 0.8455, 0.7527], ["O", 0.3529, 0.5522, 0.951], ["O", 0.4413, 0.9755, 0.4966], ["O", 0.6253, 0.8879, 0.7994], ["Hf", 0.2164, 0.0694, 0.6305], ["O", 0.5387, 0.0513, 0.6583], ["O", 0.894, 0.4536, 0.7485], ["O", 0.6168, 0.1203, 0.4658], ["O", 0.3897, 0.9003, 0.983], ["O", 0.5283, 0.9143, 0.5821], ["O", 0.5516, 0.1971, 0.9676], ["O", 0.967, 0.4986, 0.5051], ["O", 0.0929, 0.7103, 0.5748], ["Hf", 0.0405, 0.7915, 0.7521], ["O", 0.5915, 0.4622, 0.8678], ["O", 0.7917, 0.0012, 0.6802], ["O", 0.4507, 0.6608, 0.7937], ["O", 0.7121, 0.3478, 0.7934], ["O", 0.5698, 0.7491, 0.9555], ["O", 0.199, 0.6102, 0.6621], ["Hf", 0.7272, 0.325, 0.8557], ["O", 0.9312, 0.5103, 0.6291], ["Hf", 0.6286, 0.0513, 0.7208], ["Hf", 0.78, 0.8108, 0.6897], ["Hf", 0.5333, 0.5911, 0.9127], ["O", 0.4613, 0.4509, 0.4893], ["O", 0.8703, 0.7359, 0.5689], ["Hf", 0.2363, 0.5908, 0.8979], ["O", 0.599, 0.1834, 0.861], ["O", 0.3753, 0.4934, 0.5767], ["O", 0.3124, 0.49, 0.8562], ["O", 0.3002, 0.7583, 0.504], ["O", 0.0831, 0.5994, 0.7468], ["O", 0.0164, 0.2183, 0.9549], ["O", 0.2004, 0.1588, 0.6924], ["Hf", 0.5491, 0.5077, 0.5431], ["Hf", 0.2409, 0.6233, 0.5997], ["O", 0.5736, 0.3432, 0.5725], ["Hf", 0.5625, 0.5173, 0.7981], ["Hf", 0.2936, 0.6182, 0.7177], ["O", 0.211, 0.9595, 0.5709], ["O", 0.5782, 0.9358, 0.8803], ["O", 0.5631, 0.4779, 0.7321], ["O", 0.8315, 0.6765, 0.9182]]}, "structure_after_r2scan": {"lattice_angstrom": [[10.88, 0.0, 0.0], [0.0, 10.88, 0.0], [0.0, 0.0, 30.11]], "sites_fractional": [["Si", 0.0282, 0.0019, 0.4572], ["Si", 0.2169, 0.2278, 0.4551], ["Si", 0.0202, 0.5298, 0.4536], ["Si", 0.2443, 0.7216, 0.4519], ["Si", 0.5088, 0.023, 0.4523], ["Si", 0.726, 0.2159, 0.4471], ["Si", 0.5203, 0.5097, 0.4418], ["Si", 0.706, 0.7308, 0.4547], ["Si", 0.1154, 0.3739, 0.4101], ["Si", 0.3689, 0.1321, 0.4089], ["Si", 0.1347, 0.8703, 0.4091], ["Si", 0.375, 0.6201, 0.4025], ["Si", 0.632, 0.3665, 0.4022], ["Si", 0.8777, 0.1061, 0.41], ["Si", 0.6115, 0.874, 0.4076], ["Si", 0.8698, 0.6343, 0.4116], ["Si", 0.9947, 0.2448, 0.3635], ["Si", 0.2516, 0.0006, 0.3624], ["Si", 0.9993, 0.752, 0.3633], ["Si", 0.2443, 0.4923, 0.3615], ["Si", 0.4954, 0.2487, 0.3605], ["Si", 0.7473, 0.9929, 0.3623], ["Si", 0.4968, 0.7502, 0.3597], ["Si", 0.7561, 0.5033, 0.3619], ["Si", 0.125, 0.125, 0.3162], ["Si", 0.375, 0.375, 0.3162], ["Si", 0.125, 0.625, 0.3162], ["Si", 0.375, 0.875, 0.3162], ["Si", 0.625, 0.125, 0.3162], ["Si", 0.875, 0.375, 0.3162], ["Si", 0.625, 0.625, 0.3162], ["Si", 0.875, 0.875, 0.3162], ["Si", 0.0, 0.0, 0.271], ["Si", 0.25, 0.25, 0.271], ["Si", 0.0, 0.5, 0.271], ["Si", 0.25, 0.75, 0.271], ["Si", 0.5, 0.0, 0.271], ["Si", 0.75, 0.25, 0.271], ["Si", 0.5, 0.5, 0.271], ["Si", 0.75, 0.75, 0.271], ["Si", 0.125, 0.375, 0.2258], ["Si", 0.375, 0.125, 0.2258], ["Si", 0.125, 0.875, 0.2258], ["Si", 0.375, 0.625, 0.2258], ["Si", 0.625, 0.375, 0.2258], ["Si", 0.875, 0.125, 0.2258], ["Si", 0.625, 0.875, 0.2258], ["Si", 0.875, 0.625, 0.2258], ["Si", 0.0, 0.25, 0.1807], ["Si", 0.25, 0.0, 0.1807], ["Si", 0.0, 0.75, 0.1807], ["Si", 0.25, 0.5, 0.1807], ["Si", 0.5, 0.25, 0.1807], ["Si", 0.75, 0.0, 0.1807], ["Si", 0.5, 0.75, 0.1807], ["Si", 0.75, 0.5, 0.1807], ["Si", 0.125, 0.125, 0.1355], ["Si", 0.375, 0.375, 0.1355], ["Si", 0.125, 0.625, 0.1355], ["Si", 0.375, 0.875, 0.1355], ["Si", 0.625, 0.125, 0.1355], ["Si", 0.875, 0.375, 0.1355], ["Si", 0.625, 0.625, 0.1355], ["Si", 0.875, 0.875, 0.1355], ["Si", 0.003, 0.0022, 0.0872], ["Si", 0.2458, 0.2525, 0.0901], ["Si", 0.0034, 0.4995, 0.0899], ["Si", 0.2497, 0.7484, 0.0863], ["Si", 0.5044, 0.9984, 0.0932], ["Si", 0.7497, 0.2476, 0.0895], ["Si", 0.4992, 0.5076, 0.0893], ["Si", 0.7498, 0.747, 0.0919], ["Si", 0.1374, 0.3897, 0.0424], ["Si", 0.3805, 0.1226, 0.0504], ["Si", 0.1279, 0.8775, 0.0382], ["Si", 0.3806, 0.6286, 0.038], ["Si", 0.6282, 0.383, 0.0464], ["Si", 0.8774, 0.1306, 0.0409], ["Si", 0.633, 0.8794, 0.0485], ["Si", 0.8711, 0.6233, 0.0463], ["Si", 0.986, 0.2855, 0.0009], ["Si", 0.2884, 0.9901, 0.9992], ["Si", 0.9774, 0.7567, 0.9996], ["Si", 0.3025, 0.4701, 0.987], ["Si", 0.4925, 0.2612, 0.0071], ["Si", 0.775, 0.9725, 0.0001], ["Si", 0.499, 0.7846, 0.9993], ["Si", 0.7701, 0.4812, 0.9978], ["O", 0.1456, 0.2317, 0.8714], ["Hf", 0.4913, 0.7936, 0.8297], ["O", 0.328, 0.9303, 0.6599], ["O", 0.8347, 0.9387, 0.5823], ["Hf", 0.7953, 0.7485, 0.8185], ["O", 0.0979, 0.9384, 0.779], ["O", 0.1561, 0.2283, 0.6107], ["O", 0.7489, 0.0947, 0.7675], ["O", 0.4447, 0.6648, 0.6787], ["O", 0.7988, 0.4573, 0.5696], ["O", 0.993, 0.2014, 0.7573], ["O", 0.845, 0.1699, 0.8449], ["O", 0.5962, 0.8597, 0.7091], ["Hf", 0.4784, 0.3039, 0.7253], ["Hf", 0.0122, 0.3295, 0.6308], ["O", 0.2392, 0.7658, 0.7386], ["Hf", 0.769, 0.2873, 0.5554], ["O", 0.3109, 0.4002, 0.7248], ["Hf", 0.7052, 0.0366, 0.8313], ["La", 0.302, 0.978, 0.7476], ["O", 0.3682, 0.2372, 0.8898], ["Hf", 0.2136, 0.2461, 0.931], ["O", 0.6164, 0.6092, 0.4659], ["O", 0.3652, 0.3286, 0.9854], ["O", 0.3656, 0.1606, 0.5919], ["O", 0.6074, 0.6293, 0.5704], ["O", 0.0907, 0.5708, 0.873], ["Hf", 0.9432, 0.562, 0.9123], ["O", 0.1198, 0.118, 0.4678], ["O", 0.9241, 0.2249, 0.5833], ["Hf", 0.1588, 0.2752, 0.7349], ["Hf", 0.7293, 0.8415, 0.9132], ["Hf", 0.4908, 0.8438, 0.6477], ["O", 0.7211, 0.5299, 0.9485], ["O", 0.7156, 0.7982, 0.5025], ["O", 0.0017, 0.9339, 0.5052], ["O", 0.2037, 0.4444, 0.943], ["O", 0.1435, 0.3788, 0.7983], ["O", 0.7888, 0.6044, 0.6954], ["Hf", 0.5319, 0.1918, 0.6186], ["Hf", 0.8236, 0.2621, 0.7405], ["Hf", 0.0125, 0.8736, 0.567], ["O", 0.4761, 0.117, 0.7391], ["O", 0.9783, 0.7444, 0.6937], ["O", 0.7051, 0.9939, 0.9526], ["Hf", 0.7025, 0.7982, 0.5687], ["O", 0.72, 0.6038, 0.7944], ["Hf", 0.9574, 0.5583, 0.5647], ["O", 0.2423, 0.1692, 0.7852], ["O", 0.8957, 0.2294, 0.671], ["O", 0.026, 0.6664, 0.9599], ["O", 0.8891, 0.4405, 0.8605], ["O", 0.4081, 0.6934, 0.8823], ["O", 0.974, 0.6858, 0.8094], ["O", 0.459, 0.3371, 0.7932], ["O", 0.1283, 0.4479, 0.581], ["La", 0.4932, 0.0811, 0.9189], ["O", 0.6778, 0.7615, 0.6382], ["O", 0.6437, 0.7114, 0.8701], ["O", 0.3638, 0.7409, 0.5963], ["Hf", 0.3671, 0.8732, 0.545], ["O", 0.1341, 0.6251, 0.4639], ["O", 0.0366, 0.9951, 0.6223], ["O", 0.8253, 0.9189, 0.8606], ["O", 0.267, 0.0747, 0.9541], ["La", 0.6188, 0.5415, 0.6567], ["O", 0.4849, 0.3297, 0.6565], ["Hf", 0.2645, 0.3143, 0.5672], ["La", 0.0377, 0.0994, 0.824], ["Hf", 0.3048, 0.2976, 0.8306], ["Hf", 0.9746, 0.5507, 0.6977], ["O", 0.2548, 0.28, 0.5048], ["O", 0.7067, 0.1546, 0.5996], ["O", 0.8899, 0.3957, 0.9796], ["O", 0.0773, 0.3852, 0.6894], ["O", 0.3786, 0.9205, 0.8164], ["O", 0.8672, 0.8549, 0.979], ["Hf", 0.0096, 0.4982, 0.8057], ["Hf", 0.861, 0.0766, 0.6281], ["O", 0.7825, 0.2785, 0.4915], ["O", 0.6664, 0.2328, 0.7033], ["O", 0.8525, 0.8259, 0.7592], ["O", 0.4046, 0.5367, 0.9462], ["O", 0.4438, 0.9772, 0.4977], ["O", 0.6457, 0.871, 0.8006], ["Hf", 0.2176, 0.0539, 0.6297], ["O", 0.5459, 0.0372, 0.6539], ["O", 0.9088, 0.4389, 0.7509], ["O", 0.6193, 0.1209, 0.4653], ["O", 0.3989, 0.8923, 0.9811], ["O", 0.5353, 0.8892, 0.5806], ["O", 0.5761, 0.2127, 0.9673], ["O", 0.9713, 0.4969, 0.503], ["O", 0.1023, 0.7012, 0.5765], ["Hf", 0.0496, 0.7767, 0.7563], ["O", 0.6021, 0.4601, 0.8647], ["O", 0.798, 0.9801, 0.6799], ["O", 0.4528, 0.6449, 0.7872], ["O", 0.7151, 0.3435, 0.7915], ["O", 0.5851, 0.747, 0.9553], ["O", 0.1999, 0.5961, 0.6662], ["Hf", 0.7366, 0.3198, 0.8538], ["O", 0.9478, 0.5063, 0.6326], ["Hf", 0.6319, 0.0432, 0.7162], ["Hf", 0.7859, 0.7941, 0.6972], ["Hf", 0.5624, 0.5885, 0.9121], ["O", 0.4583, 0.448, 0.4858], ["O", 0.8805, 0.7223, 0.5655], ["Hf", 0.2685, 0.5745, 0.8952], ["O", 0.6161, 0.1757, 0.8615], ["O", 0.3668, 0.4743, 0.578], ["O", 0.3228, 0.4719, 0.8508], ["O", 0.3085, 0.7552, 0.4996], ["O", 0.1002, 0.584, 0.7498], ["O", 0.0466, 0.2223, 0.9576], ["O", 0.2059, 0.1365, 0.6928], ["Hf", 0.5248, 0.4906, 0.544], ["Hf", 0.2405, 0.6103, 0.6038], ["O", 0.5797, 0.3305, 0.5676], ["Hf", 0.5698, 0.5018, 0.7944], ["Hf", 0.3085, 0.6061, 0.7202], ["O", 0.2133, 0.9468, 0.5694], ["O", 0.5903, 0.9313, 0.8791], ["O", 0.5688, 0.466, 0.7285], ["O", 0.8574, 0.7034, 0.8924]]}, "definitions": "The barrier for holes is the channel's valence edge less the insulator's, and that for electrons is the insulator's conduction edge less the channel's. By our own rule, the glass's valence edge passes over one filled level for every 20 anions, which in oxides usually puts it 0.2 to 0.7 eV under the highest, and with nitrogen can put it further. Its conduction edge passes over up to as many empty levels that are spread over fewer than ten atoms.", "run_times": ["r²SCAN and HSE06 on the channel's crystal in our DFT code (8 atoms): 26 s on 16 vCPUs (Intel Xeon).", "melt, quench and vibrations of the glass with PET-MAD, 6 runs (106 atoms): 1,339 to 1,938 s each on 4 vCPUs (AMD EPYC).", "r²SCAN relaxation of the glass in our DFT code, 6 runs (106 atoms): 173 to 441 s each on 16 vCPUs (AMD EPYC, Intel Xeon).", "levels of the glass in our DFT code, once with HSE06 and twice with dielectric-dependent PBE0, 6 runs (106 atoms): 516 to 2,639 s each on 16 vCPUs (AMD EPYC, Intel Xeon).", "melt and quench of the insulator on the channel with PET-MAD, 10 runs (213 atoms): 608 to 1,658 s each on 16 vCPUs (AMD EPYC, Intel Xeon).", "r²SCAN relaxation of the stack in our DFT code, 10 runs (213 atoms): 136 to 218 s each on 16 vCPUs (AMD EPYC)."]}